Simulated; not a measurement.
{"series": "Core levels of the products of the adsorption of EtSH on hydroxylated crystalline oxides", "what_changes": "the oxide", "about": "These values are gathered from the members' own records, and the series may have further members that aren't given here. A pair of members is compared in the methods that have both. The methods disagree on it if two put it in opposite orders, each by more than any stated margin, and it's otherwise too close to tell if one is within that margin. Signs are counted likewise. A percentage is null where the mean size is within the margin. Agreement between methods doesn't show that they're right.", "quantities": [{"quantity": "S 2p3/2 binding energy from the clean face's vacuum level, in eV", "methods_and_checks": ["Plane-wave PAW DFT in VASP 6.6.1, as the difference of total energies with and without a core hole, corrected on a surface for the hole's periodic images. Each functional takes the same structure, which r²SCAN+rVV10 in our DFT code relaxed, mostly from a learned potential's proposal. Each element's binding energies are tied to one measured line, so the functionals' agreement on their size shows little, and it's their changes between members that test them. The runs have a frozen core, and on our test molecules r²SCAN's 2p shifts of Al, Si, P and S were on average 6 to 7% larger than all-electron PySCF's, by up to 0.6 eV, and some metals' were off by as large a share or more. A small shift whose initial- and final-state parts nearly cancel can be off by a larger one. A member with unlike atoms of an element gives the sort that its note names. Unless the quantity names an element, that atom can be of another element from one member to the next, as the one that binds comes first. Outside metals each face has its own zero, its vacuum level, so a change of binding energy between faces includes that of their potentials, and spectra wouldn't show it as it stands. Members can differ in their site and coverage, and their own records have the known errors."], "members": [{"member": "hydroxylated wurtzite ZnO(0001), with 5.6 bridging OH per nm²", "note": "2p3/2 of S in C2H5S, bonded to C, and to Zn of the surface; its own record has a doubt; its sort is unchecked against measurements", "r²SCAN": 165.03, "HSE06": 165.01, "PBEsol": 165.15}, {"member": "hydroxylated bixbyite Y₂O₃(111), with 3.1 bridging OH per nm²", "note": "2p3/2 of S in C2H5S, bonded to C, and to 2 Y of the surface; its sort is unchecked against measurements", "r²SCAN": 165.3, "HSE06": 165.31, "PBEsol": 165.44}, {"member": "hydroxylated monoclinic ZrO₂(-111), with 4.5 bridging OH per nm²", "note": "2p3/2 of S in C2H5S, bonded to C, and to Zr of the surface; its sort is unchecked against measurements", "r²SCAN": 166.01, "HSE06": 166.03, "PBEsol": 166.16}, {"member": "hydroxylated bixbyite In₂O₃(111), with 3.4 bridging OH per nm²", "note": "2p3/2 of S in C2H5S, bonded to C, and to In of the surface; its sort is unchecked against measurements", "r²SCAN": 165.88, "HSE06": 165.9, "PBEsol": 166.02}, {"member": "hydroxylated hexagonal La₂O₃(0001), with 10.0 OH per nm²", "note": "2p3/2 of S in C2H5S, bonded to C, and to La of the surface; its own record has a doubt; its sort is unchecked against measurements. Its energy was slow to settle, as La₂O₃'s is without a hole too.", "r²SCAN": 164.84, "HSE06": 164.85, "PBEsol": 165.02}], "agreement": {"margin": 0.1, "all methods": {"on_each_member's_sign": {"agree": 5, "disagree": 0}, "on_each_pair's_order": {"agree": 10, "disagree": 0}}, "HSE06 against r²SCAN": {"on_each_member's_sign": {"agree": 5, "disagree": 0}, "on_each_pair's_order": {"agree": 10, "disagree": 0}, "mean_difference": 0.008, "mean_absolute_difference_as_percent_of_the_mean_size": 0.0, "mean_absolute_difference_in_changes_between_members_as_percent_of_their_mean_size": 2.8}, "PBEsol against r²SCAN": {"on_each_member's_sign": {"agree": 5, "disagree": 0}, "on_each_pair's_order": {"agree": 10, "disagree": 0}, "mean_difference": 0.146, "mean_absolute_difference_as_percent_of_the_mean_size": 0.1, "mean_absolute_difference_in_changes_between_members_as_percent_of_their_mean_size": 4.1}}}, {"quantity": "shift from free EtSH's S bonded to H and C, in eV", "methods_and_checks": ["Plane-wave PAW DFT in VASP 6.6.1, as the difference of total energies with and without a core hole, corrected on a surface for the hole's periodic images. Each functional takes the same structure, which r²SCAN+rVV10 in our DFT code relaxed, mostly from a learned potential's proposal. Each element's binding energies are tied to one measured line, so the functionals' agreement on their size shows little, and it's their changes between members that test them. The runs have a frozen core, and on our test molecules r²SCAN's 2p shifts of Al, Si, P and S were on average 6 to 7% larger than all-electron PySCF's, by up to 0.6 eV, and some metals' were off by as large a share or more. A small shift whose initial- and final-state parts nearly cancel can be off by a larger one. A member with unlike atoms of an element gives the sort that its note names. Unless the quantity names an element, that atom can be of another element from one member to the next, as the one that binds comes first. Outside metals each face has its own zero, its vacuum level, so a change of binding energy between faces includes that of their potentials, and spectra wouldn't show it as it stands. Members can differ in their site and coverage, and their own records have the known errors."], "members": [{"member": "hydroxylated wurtzite ZnO(0001), with 5.6 bridging OH per nm²", "note": "2p3/2 of S in C2H5S, bonded to C, and to Zn of the surface; counted from free EtSH's S bonded to H and C; its own record has a doubt; its sort is unchecked against measurements", "r²SCAN": -4.15, "HSE06": -4.18, "PBEsol": -4.07}, {"member": "hydroxylated bixbyite Y₂O₃(111), with 3.1 bridging OH per nm²", "note": "2p3/2 of S in C2H5S, bonded to C, and to 2 Y of the surface; counted from free EtSH's S bonded to H and C; its sort is unchecked against measurements", "r²SCAN": -3.87, "HSE06": -3.89, "PBEsol": -3.78}, {"member": "hydroxylated monoclinic ZrO₂(-111), with 4.5 bridging OH per nm²", "note": "2p3/2 of S in C2H5S, bonded to C, and to Zr of the surface; counted from free EtSH's S bonded to H and C; its sort is unchecked against measurements", "r²SCAN": -3.16, "HSE06": -3.17, "PBEsol": -3.06}, {"member": "hydroxylated bixbyite In₂O₃(111), with 3.4 bridging OH per nm²", "note": "2p3/2 of S in C2H5S, bonded to C, and to In of the surface; counted from free EtSH's S bonded to H and C; its sort is unchecked against measurements", "r²SCAN": -3.29, "HSE06": -3.3, "PBEsol": -3.19}, {"member": "hydroxylated hexagonal La₂O₃(0001), with 10.0 OH per nm²", "note": "2p3/2 of S in C2H5S, bonded to C, and to La of the surface; counted from free EtSH's S bonded to H and C; its own record has a doubt; its sort is unchecked against measurements. Its energy was slow to settle, as La₂O₃'s is without a hole too.", "r²SCAN": -4.33, "HSE06": -4.34, "PBEsol": -4.2}], "agreement": {"margin": 0.1, "all methods": {"on_each_member's_sign": {"agree": 5, "disagree": 0}, "on_each_pair's_order": {"agree": 10, "disagree": 0}}, "HSE06 against r²SCAN": {"on_each_member's_sign": {"agree": 5, "disagree": 0}, "on_each_pair's_order": {"agree": 10, "disagree": 0}, "mean_difference": -0.016, "mean_absolute_difference_as_percent_of_the_mean_size": 0.4, "mean_absolute_difference_in_changes_between_members_as_percent_of_their_mean_size": 1.6}, "PBEsol against r²SCAN": {"on_each_member's_sign": {"agree": 5, "disagree": 0}, "on_each_pair's_order": {"agree": 10, "disagree": 0}, "mean_difference": 0.1, "mean_absolute_difference_as_percent_of_the_mean_size": 2.7, "mean_absolute_difference_in_changes_between_members_as_percent_of_their_mean_size": 3.4}}}, {"quantity": "C 1s binding energy from the clean face's vacuum level, in eV", "methods_and_checks": ["Plane-wave PAW DFT in VASP 6.6.1, as the difference of total energies with and without a core hole, corrected on a surface for the hole's periodic images. Each functional takes the same structure, which r²SCAN+rVV10 in our DFT code relaxed, mostly from a learned potential's proposal. Each element's binding energies are tied to one measured line, so the functionals' agreement on their size shows little, and it's their changes between members that test them. The runs have a frozen core, and on our test molecules r²SCAN's 2p shifts of Al, Si, P and S were on average 6 to 7% larger than all-electron PySCF's, by up to 0.6 eV, and some metals' were off by as large a share or more. A small shift whose initial- and final-state parts nearly cancel can be off by a larger one. A member with unlike atoms of an element gives the sort that its note names. Unless the quantity names an element, that atom can be of another element from one member to the next, as the one that binds comes first. Outside metals each face has its own zero, its vacuum level, so a change of binding energy between faces includes that of their potentials, and spectra wouldn't show it as it stands. Members can differ in their site and coverage, and their own records have the known errors."], "members": [{"member": "hydroxylated wurtzite ZnO(0001), with 5.6 bridging OH per nm²", "note": "1s of C in C2H5S, bonded to 2 H, C and S; its own record has a doubt; its sort is unchecked against measurements", "r²SCAN": 288.88, "HSE06": 288.9, "PBEsol": 288.87}, {"member": "hydroxylated bixbyite Y₂O₃(111), with 3.1 bridging OH per nm²", "note": "1s of C in C2H5S, bonded to 2 H, C and S; its sort is unchecked against measurements", "r²SCAN": 289.3, "HSE06": 289.33, "PBEsol": 289.31}, {"member": "hydroxylated monoclinic ZrO₂(-111), with 4.5 bridging OH per nm²", "note": "1s of C in C2H5S, bonded to 2 H, C and S; its sort is unchecked against measurements", "r²SCAN": 289.63, "HSE06": 289.64, "PBEsol": 289.63}, {"member": "hydroxylated bixbyite In₂O₃(111), with 3.4 bridging OH per nm²", "note": "1s of C in C2H5S, bonded to 2 H, C and S; its sort is unchecked against measurements", "r²SCAN": 289.55, "HSE06": 289.57, "PBEsol": 289.54}, {"member": "hydroxylated hexagonal La₂O₃(0001), with 10.0 OH per nm²", "note": "1s of C in C2H5S, bonded to 2 H, C and S; its own record has a doubt; its sort is unchecked against measurements. Its energy was slow to settle, as La₂O₃'s is without a hole too.", "r²SCAN": 289.08, "HSE06": 289.09, "PBEsol": 289.09}], "agreement": {"margin": 0.1, "all methods": {"on_each_member's_sign": {"agree": 5, "disagree": 0}, "on_each_pair's_order": {"agree": 9, "disagree": 0, "too_close_to_tell": 1}}, "HSE06 against r²SCAN": {"on_each_member's_sign": {"agree": 5, "disagree": 0}, "on_each_pair's_order": {"agree": 9, "disagree": 0, "too_close_to_tell": 1}, "mean_difference": 0.018, "mean_absolute_difference_as_percent_of_the_mean_size": 0.0, "mean_absolute_difference_in_changes_between_members_as_percent_of_their_mean_size": 2.5}, "PBEsol against r²SCAN": {"on_each_member's_sign": {"agree": 5, "disagree": 0}, "on_each_pair's_order": {"agree": 9, "disagree": 0, "too_close_to_tell": 1}, "mean_difference": 0.0, "mean_absolute_difference_as_percent_of_the_mean_size": 0.0, "mean_absolute_difference_in_changes_between_members_as_percent_of_their_mean_size": 3.0}}}, {"quantity": "shift from free EtSH's C bonded to 2 H, C and S, in eV", "methods_and_checks": ["Plane-wave PAW DFT in VASP 6.6.1, as the difference of total energies with and without a core hole, corrected on a surface for the hole's periodic images. Each functional takes the same structure, which r²SCAN+rVV10 in our DFT code relaxed, mostly from a learned potential's proposal. Each element's binding energies are tied to one measured line, so the functionals' agreement on their size shows little, and it's their changes between members that test them. The runs have a frozen core, and on our test molecules r²SCAN's 2p shifts of Al, Si, P and S were on average 6 to 7% larger than all-electron PySCF's, by up to 0.6 eV, and some metals' were off by as large a share or more. A small shift whose initial- and final-state parts nearly cancel can be off by a larger one. A member with unlike atoms of an element gives the sort that its note names. Unless the quantity names an element, that atom can be of another element from one member to the next, as the one that binds comes first. Outside metals each face has its own zero, its vacuum level, so a change of binding energy between faces includes that of their potentials, and spectra wouldn't show it as it stands. Members can differ in their site and coverage, and their own records have the known errors."], "members": [{"member": "hydroxylated wurtzite ZnO(0001), with 5.6 bridging OH per nm²", "note": "1s of C in C2H5S, bonded to 2 H, C and S; counted from free EtSH's C bonded to 2 H, C and S; its own record has a doubt; its sort is unchecked against measurements", "r²SCAN": -2.66, "HSE06": -2.65, "PBEsol": -2.71}, {"member": "hydroxylated bixbyite Y₂O₃(111), with 3.1 bridging OH per nm²", "note": "1s of C in C2H5S, bonded to 2 H, C and S; counted from free EtSH's C bonded to 2 H, C and S; its sort is unchecked against measurements", "r²SCAN": -2.24, "HSE06": -2.23, "PBEsol": -2.27}, {"member": "hydroxylated monoclinic ZrO₂(-111), with 4.5 bridging OH per nm²", "note": "1s of C in C2H5S, bonded to 2 H, C and S; counted from free EtSH's C bonded to 2 H, C and S; its sort is unchecked against measurements", "r²SCAN": -1.91, "HSE06": -1.91, "PBEsol": -1.95}, {"member": "hydroxylated bixbyite In₂O₃(111), with 3.4 bridging OH per nm²", "note": "1s of C in C2H5S, bonded to 2 H, C and S; counted from free EtSH's C bonded to 2 H, C and S; its sort is unchecked against measurements", "r²SCAN": -1.98, "HSE06": -1.98, "PBEsol": -2.04}, {"member": "hydroxylated hexagonal La₂O₃(0001), with 10.0 OH per nm²", "note": "1s of C in C2H5S, bonded to 2 H, C and S; counted from free EtSH's C bonded to 2 H, C and S; its own record has a doubt; its sort is unchecked against measurements. Its energy was slow to settle, as La₂O₃'s is without a hole too.", "r²SCAN": -2.46, "HSE06": -2.46, "PBEsol": -2.49}], "agreement": {"margin": 0.1, "all methods": {"on_each_member's_sign": {"agree": 5, "disagree": 0}, "on_each_pair's_order": {"agree": 9, "disagree": 0, "too_close_to_tell": 1}}, "HSE06 against r²SCAN": {"on_each_member's_sign": {"agree": 5, "disagree": 0}, "on_each_pair's_order": {"agree": 9, "disagree": 0, "too_close_to_tell": 1}, "mean_difference": 0.004, "mean_absolute_difference_as_percent_of_the_mean_size": 0.2, "mean_absolute_difference_in_changes_between_members_as_percent_of_their_mean_size": 1.5}, "PBEsol against r²SCAN": {"on_each_member's_sign": {"agree": 5, "disagree": 0}, "on_each_pair's_order": {"agree": 9, "disagree": 0, "too_close_to_tell": 1}, "mean_difference": -0.042, "mean_absolute_difference_as_percent_of_the_mean_size": 1.9, "mean_absolute_difference_in_changes_between_members_as_percent_of_their_mean_size": 4.0}}}, {"quantity": "shift from free EtSH's C bonded to 3 H and C, in eV", "methods_and_checks": ["Plane-wave PAW DFT in VASP 6.6.1, as the difference of total energies with and without a core hole, corrected on a surface for the hole's periodic images. Each functional takes the same structure, which r²SCAN+rVV10 in our DFT code relaxed, mostly from a learned potential's proposal. Each element's binding energies are tied to one measured line, so the functionals' agreement on their size shows little, and it's their changes between members that test them. The runs have a frozen core, and on our test molecules r²SCAN's 2p shifts of Al, Si, P and S were on average 6 to 7% larger than all-electron PySCF's, by up to 0.6 eV, and some metals' were off by as large a share or more. A small shift whose initial- and final-state parts nearly cancel can be off by a larger one. A member with unlike atoms of an element gives the sort that its note names. Unless the quantity names an element, that atom can be of another element from one member to the next, as the one that binds comes first. Outside metals each face has its own zero, its vacuum level, so a change of binding energy between faces includes that of their potentials, and spectra wouldn't show it as it stands. Members can differ in their site and coverage, and their own records have the known errors."], "members": [{"member": "hydroxylated wurtzite ZnO(0001), with 5.6 bridging OH per nm²", "note": "1s of C in C2H5S, bonded to 3 H and C; counted from free EtSH's C bonded to 3 H and C; its own record has a doubt; its sort is unchecked against measurements", "r²SCAN": -2.35, "HSE06": -2.32, "PBEsol": -2.42}, {"member": "hydroxylated bixbyite Y₂O₃(111), with 3.1 bridging OH per nm²", "note": "1s of C in C2H5S, bonded to 3 H and C; counted from free EtSH's C bonded to 3 H and C; its sort is unchecked against measurements", "r²SCAN": -1.78, "HSE06": -1.77, "PBEsol": -1.81}, {"member": "hydroxylated monoclinic ZrO₂(-111), with 4.5 bridging OH per nm²", "note": "1s of C in C2H5S, bonded to 3 H and C; counted from free EtSH's C bonded to 3 H and C; its sort is unchecked against measurements", "r²SCAN": -1.6, "HSE06": -1.6, "PBEsol": -1.64}, {"member": "hydroxylated bixbyite In₂O₃(111), with 3.4 bridging OH per nm²", "note": "1s of C in C2H5S, bonded to 3 H and C; counted from free EtSH's C bonded to 3 H and C; its sort is unchecked against measurements", "r²SCAN": -1.55, "HSE06": -1.55, "PBEsol": -1.56}, {"member": "hydroxylated hexagonal La₂O₃(0001), with 10.0 OH per nm²", "note": "1s of C in C2H5S, bonded to 3 H and C; counted from free EtSH's C bonded to 3 H and C; its own record has a doubt; its sort is unchecked against measurements. Its energy was slow to settle, as La₂O₃'s is without a hole too.", "r²SCAN": -2.09, "HSE06": -2.07, "PBEsol": -2.15}], "agreement": {"margin": 0.1, "all methods": {"on_each_member's_sign": {"agree": 5, "disagree": 0}, "on_each_pair's_order": {"agree": 9, "disagree": 0, "too_close_to_tell": 1}}, "HSE06 against r²SCAN": {"on_each_member's_sign": {"agree": 5, "disagree": 0}, "on_each_pair's_order": {"agree": 9, "disagree": 0, "too_close_to_tell": 1}, "mean_difference": 0.012, "mean_absolute_difference_as_percent_of_the_mean_size": 0.6, "mean_absolute_difference_in_changes_between_members_as_percent_of_their_mean_size": 3.8}, "PBEsol against r²SCAN": {"on_each_member's_sign": {"agree": 5, "disagree": 0}, "on_each_pair's_order": {"agree": 9, "disagree": 0, "too_close_to_tell": 1}, "mean_difference": -0.042, "mean_absolute_difference_as_percent_of_the_mean_size": 2.2, "mean_absolute_difference_in_changes_between_members_as_percent_of_their_mean_size": 7.2}}}, {"quantity": "shift from the substrate's own line, of a surface atom that the species has changed, in eV", "methods_and_checks": ["Plane-wave PAW DFT in VASP 6.6.1, as the difference of total energies with and without a core hole, corrected on a surface for the hole's periodic images. Each functional takes the same structure, which r²SCAN+rVV10 in our DFT code relaxed, mostly from a learned potential's proposal. Each element's binding energies are tied to one measured line, so the functionals' agreement on their size shows little, and it's their changes between members that test them. The runs have a frozen core, and on our test molecules r²SCAN's 2p shifts of Al, Si, P and S were on average 6 to 7% larger than all-electron PySCF's, by up to 0.6 eV, and some metals' were off by as large a share or more. A small shift whose initial- and final-state parts nearly cancel can be off by a larger one. A member with unlike atoms of an element gives the sort that its note names. Unless the quantity names an element, that atom can be of another element from one member to the next, as the one that binds comes first. Outside metals each face has its own zero, its vacuum level, so a change of binding energy between faces includes that of their potentials, and spectra wouldn't show it as it stands. Members can differ in their site and coverage, and their own records have the known errors."], "members": [{"member": "hydroxylated wurtzite ZnO(0001), with 5.6 bridging OH per nm²", "note": "2p3/2 of surface Zn bonded to 3 O, and to S of the species; its own record has a doubt; its sort is unchecked against measurements. Its polar slab has a field that, by a PBEsol test of one ending, lowers the top's lines against the substrate's own by roughly 0.2 eV, which can be most of a shift.", "r²SCAN": 0.41, "HSE06": 0.46, "PBEsol": 0.35}, {"member": "hydroxylated bixbyite Y₂O₃(111), with 3.1 bridging OH per nm²", "note": "3d5/2 of surface Y bonded to 5 O, and to S of the species; its sort is unchecked against measurements", "r²SCAN": 0.31, "HSE06": 0.32, "PBEsol": 0.27}, {"member": "hydroxylated monoclinic ZrO₂(-111), with 4.5 bridging OH per nm²", "note": "3d5/2 of surface Zr bonded to 6 O, and to S of the species; its sort is unchecked against measurements", "r²SCAN": -0.21, "HSE06": -0.22, "PBEsol": -0.2}, {"member": "hydroxylated bixbyite In₂O₃(111), with 3.4 bridging OH per nm²", "note": "3d5/2 of surface In bonded to 5 O, and to S of the species; its sort is unchecked against measurements", "r²SCAN": 0.4, "HSE06": 0.39, "PBEsol": 0.36}, {"member": "hydroxylated hexagonal La₂O₃(0001), with 10.0 OH per nm²", "note": "1s of surface O bonded to 2 H and 2 La; its own record has a doubt; its sort is unchecked against measurements. Its energy was slow to settle, as La₂O₃'s is without a hole too.", "r²SCAN": 3.9, "HSE06": 3.96, "PBEsol": 3.57}], "agreement": {"margin": 0.1, "all methods": {"on_each_member's_sign": {"agree": 5, "disagree": 0}, "on_each_pair's_order": {"agree": 7, "disagree": 0, "too_close_to_tell": 3}}, "HSE06 against r²SCAN": {"on_each_member's_sign": {"agree": 5, "disagree": 0}, "on_each_pair's_order": {"agree": 7, "disagree": 0, "too_close_to_tell": 3}, "mean_difference": 0.02, "mean_absolute_difference_as_percent_of_the_mean_size": 2.7, "mean_absolute_difference_in_changes_between_members_as_percent_of_their_mean_size": 2.4}, "PBEsol against r²SCAN": {"on_each_member's_sign": {"agree": 5, "disagree": 0}, "on_each_pair's_order": {"agree": 7, "disagree": 0, "too_close_to_tell": 3}, "mean_difference": -0.092, "mean_absolute_difference_as_percent_of_the_mean_size": 9.2, "mean_absolute_difference_in_changes_between_members_as_percent_of_their_mean_size": 8.4}}}]}